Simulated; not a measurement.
{"formula": "Na3NpZr2N6", "space_group": "C2/m", "property": "relaxed structure and formation energy", "method": {"name": "r²SCAN", "program": "dft", "known_error": "On compounds of Pa to Cm in our tests, with or without rVV10, it missed over 50 measured formation enthalpies by 0.07 to 0.08 eV per atom and 147 volumes by 2.2% on average."}, "notes": ["A learned potential took the relaxation's first steps, and DFT finished it. No distortion of lower symmetry was looked for, except any that an order of spins or orbitals brings, so the crystal may be unstable against one.", "The values with spin–orbit coupling rest on a further run, with no atom moved. All the others leave it out. With Pa to Cm we haven't tested the coupling's effect on the formation energy against measurement, and it can differ much between functionals and between programs.", "The hull is built from a list of measured and predicted phases of these elements, in the same method. Most of those were relaxed by a learned potential and then loosely by DFT, which in a few left the potential's cell as it was.", "In our tests the cohesive energies of 22 transition metals missed by 0.4 eV per atom on average, and a compound carries its elements' errors in proportion.", "In our tests the cohesive energies of Th to Cm missed by up to 1 eV per atom.", "A label such as Na1 counts that element's sites, in the structure's order.", "The formation energy is relative to bcc Na, α-Np, ω-Zr (lower in r²SCAN than its usual form) and N₂ molecules.", "Our list of phases has no other structure of this formula, so none was compared.", "Neptunium has no stable isotope, so this crystal is radioactive.", "With spin–orbit coupling a gap in r²SCAN is usually too narrow, so it needn't be nearer the real one than the gap without."], "values": {"formation_energy_eV_per_atom": -1.186, "energy_above_hull_meV_per_atom": 28, "cohesive_energy_eV_per_atom": 5.16, "band_gap_eV": 0.77, "gap_is_direct": false, "least_direct_gap_eV": 0.9, "density_g_per_cm3": 5.93, "volume_Å3_per_atom": 13.37, "magnetic_order": "none", "formation_energy_with_spin_orbit_eV_per_atom": -1.216, "band_gap_with_spin_orbit_eV": 0.63, "least_direct_gap_with_spin_orbit_eV": 0.68, "dimensions_of_bonding": 3, "is_polar": false, "nearest_neighbours_Å": {"Np–N": 2.11, "Zr–N": 2.23, "Na–N": 2.56}, "neighbours": {"Na1": "6 N (4 at 2.56 and 2 at 2.66 Å) [NaN₆ octahedron, angles 77 to 103°]", "Na2": "6 N (4 at 2.56 and 2 at 2.64 Å) [NaN₆ octahedron, angles 76 to 101°]", "Np": "6 N (2 at 2.11 and 4 at 2.12 Å) and 6 Zr at 3.31 Å [NpN₆ octahedron, angles 83 to 97°]", "Zr": "6 N at 2.23 Å, 3 Zr at 3.31 Å and 3 Np at 3.31 Å [ZrN₆ octahedron, angles 78 to 99°]", "N1": "1 Np at 2.11 Å, 2 Zr at 2.23 Å and 3 Na (2 at 2.56 and 1 at 2.66 Å)", "N2": "1 Np at 2.12 Å, 2 Zr at 2.23 Å and 3 Na (2 at 2.56 and 1 at 2.64 Å)"}, "shortest_distances_of_other_pairs_Å": {"Na–Na": 3.3, "Na–Zr": 3.4, "Na–Np": 3.4}, "lowest_mixture_of_other_formulas": [{"formula": "Na2NpZrN4", "space_group": "P2/m", "share_of_atoms": 0.667, "formation_energy_eV_per_atom": -1.209, "structure_is_from": "Alexandria"}, {"formula": "NaZr2N3", "space_group": "P-3m1", "share_of_atoms": 0.25, "formation_energy_eV_per_atom": -1.599, "structure_is_from": "our own calculations"}, {"formula": "NaN2", "space_group": "P4/mmm", "share_of_atoms": 0.062, "formation_energy_eV_per_atom": -0.142, "structure_is_from": "OQMD"}, {"formula": "Na", "share_of_atoms": 0.021}], "energy_above_that_mixture_meV_per_atom": 28}, "structure": {"cell": {"a": 5.728, "b": 9.931, "c": 5.955, "beta": 108.73}, "sites": [["Na", "2a", 0, 0, 0], ["Na", "4g", 0, 0.3328, 0], ["Np", "2d", 0, 0.5, 0.5], ["Zr", "4h", 0, 0.1668, 0.5], ["N", "4i", 0.2449, 0, 0.6894], ["N", "8j", 0.2232, 0.3403, 0.6911]], "relaxed_in": "r²SCAN", "before_relaxation": {"source": "a calculated one from the Alexandria database", "space_group": "C2/m", "cell": {"a": 5.764, "b": 9.993, "c": 6.022, "beta": 108.64}, "sites": [["Na", "2a", 0, 0, 0], ["Na", "4g", 0, 0.3326, 0], ["Np", "2d", 0, 0.5, 0.5], ["Zr", "4h", 0, 0.1668, 0.5], ["N", "4i", 0.2458, 0, 0.6894], ["N", "8j", 0.2227, 0.3407, 0.691]]}}, "notes_on_the_results": {"notes": ["Through its 6 N, each Na shares edges with 6 Na, 2 Np and 4 Zr, and corners with 2 Np and 4 Zr. Through its 6 N, Np shares edges with 6 Na and 6 Zr, and corners with 6 Na. Through its 6 N, Zr shares edges with 6 Na, 3 Np and 3 Zr, and corners with 6 Na.", "The relaxed crystal is itself among the listed phases, one from Alexandria.", "No moments survive from a start with parallel spins.", "The band gap is indirect, from Γ to the zone-boundary point k = (0, 1, 0.5). The least direct gap lies at Γ. Here k is in the reciprocal axes of the conventional cell.", "At its size, the gap in r²SCAN is typically 20 to 40% too narrow, by our tests, and can be under half the real one."]}, "run_times": {"relaxation_and_ground_state": ["The learned potential PET-OMat, first guess at the structure, which DFT may not use (12 atoms): 8 s on 4 vCPUs (Intel Xeon).", "r²SCAN single point, 4 runs (12 atoms): from 14 s (80 k-points) to 76 s (4×4×4 k-mesh, spin-polarised) on 4 vCPUs (Intel Xeon), summing to 2.7 min.", "r²SCAN single point (12 atoms, 4×4×4 k-mesh, spin-polarised): 26 s on 16 vCPUs (Intel Xeon).", "r²SCAN relaxation (12 atoms, 5×5×5 k-mesh, 5 steps): 19 s on 16 vCPUs (Intel Xeon).", "r²SCAN single point with band energies (12 atoms, 160 k-points, bands at 228 k-points): 14 s on 16 vCPUs (Intel Xeon).", "r²SCAN single point with band energies, 2 runs (12 atoms, 160 k-points): 26 s (bands at 17 k-points) and 31 s (bands at 46 k-points) on 4 vCPUs (Intel Xeon).", "r²SCAN+SOC single point with band energies, 2 runs (12 atoms, 80 k-points): 18 s (bands at 10 k-points) and 2.4 min (with a search for the band edges over many further k-points) on 16 vCPUs (Intel Xeon).", "Together these used 74 vCPU-minutes."]}}